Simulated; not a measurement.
{"formula": "Ca2LaCu2Ge2", "space_group": "R-3m", "property": "one free layer's structure and bands, and the energy to peel it off the crystal", "method": {"name": "r²SCAN+rVV10", "program": "dft", "known_error": "Layers with moments or a Hubbard U are all but untested against measurement, and in our tests of r²SCAN+rVV10 on others its exfoliation energies lay within the wide scatter of measurements for three crystals and 35% under the one measurement for a fourth, and of gapless layers only graphene has been compared, whose work function it put 0.3 eV too low."}, "notes": ["The layer's values leave out spin–orbit coupling.", "r²SCAN can give a metal moments that the real one lacks, so the layer's may be false, and so may the bands that it has with them.", "The layer was relaxed with about 14 Å of vacuum between its images, keeping its symmetry, and wasn't tested for distortions or unstable vibrations. Its cell is converged to about 0.3% by its stress, with any steps made between relaxations in fixed cells.", "The space group and the ground state are the bulk crystal's, as are the sizes of the errors in the later notes, though their warnings about the method hold for the layer too."], "caution": "Some of these results are doubtful; see the notes after them.", "values": {"exfoliation_energy_meV_per_Å2": 51.8, "exfoliation_energy_meV_per_atom": 114, "layer_band_gap_eV": 0.0, "layer_states_at_fermi_level_per_eV_per_atom": 0.55, "layer_work_function_eV": 2.96, "layer_magnetic_order": "ferromagnetic", "layer_net_moment_μB_per_formula_unit": 1.05, "layer_thickness_between_outermost_nuclei_Å": 7.63, "layer_strain_when_freed_percent": 1.0, "layer_spacing_in_the_crystal_Å": 11.46, "shortest_contact_between_layers_Å": 4.31}, "structure": {"free_layer": {"layer_group_in_its_standard_setting": "p-3m1", "cell": {"a": 4.26, "b": 4.26, "gamma": 120.0}, "columns": ["element", "x", "y", "height_Å", "moment_within_its_sphere_μB"], "atoms": [["Ca", 0.0, 0.0, -3.814, 0.04], ["Ca", 0.0, 0.0, 3.814, 0.04], ["La", 0.0, 0.0, 0.0, 0.11], ["Cu", 0.6667, 0.3333, -2.104, 0.01], ["Cu", 0.3333, 0.6667, 2.104, 0.01], ["Ge", 0.3333, 0.6667, -2.067, 0.0], ["Ge", 0.6667, 0.3333, 2.067, 0.0]], "relaxed_in": "r²SCAN+rVV10"}, "bulk_crystal": {"cell": {"a": 4.219, "c": 34.369}, "sites": [["Ca", "6c", 0, 0, 0.1149], ["La", "3a", 0, 0, 0], ["Cu", "6c", 0, 0, 0.3949], ["Ge", "6c", 0, 0, 0.273]], "relaxed_in": "r²SCAN+rVV10", "starting_structure": "a calculated one from the Alexandria database"}}, "ground_state": {"method": "r²SCAN+rVV10", "program": "dft", "energy_above_hull_meV_per_atom": 70, "magnetic_order": "none"}, "notes_on_the_results": {"notes": ["Those differ slightly, which adds to the error of any difference between the runs, and can by itself fail a check.", "Unlike the crystal, the free layer has moments, from a start with parallel spins, which alone was tried.", "The shortest contact between the crystal's layers is Ca–Ca, which may be partly a chemical bond, unlike those in the van der Waals crystals of our tests."]}, "run_times": {"this_property": ["r²SCAN+rVV10 single point, 5 runs (7 atoms, 1,014 k-points): 17 to 34 s each on 16 vCPUs (AMD EPYC), summing to 1.8 min.", "r²SCAN+rVV10 single point, 4 runs (7 atoms, 169 k-points, cell with vacuum): from 23 s to 3.9 min (spin-polarised) on 4 vCPUs (AMD EPYC), summing to 8.5 min.", "r²SCAN+rVV10 relaxation in a fixed cell, 3 runs (7 atoms, 169 k-points, spin-polarised, cell with vacuum, 4 steps): 73 s to 1.7 min each on 16 vCPUs (AMD EPYC), summing to 4.2 min.", "r²SCAN+rVV10 single point with band energies (7 atoms, 169 k-points, bands at 100 k-points, spin-polarised, cell with vacuum): 45 s on 16 vCPUs (AMD EPYC).", "Together these used 2.4 vCPU-hours."]}}